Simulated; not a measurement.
{"formula": "Ti2In5", "space_group": "P4/mbm", "property": "vacancy", "of": {"defect": "In vacancy", "site": ["In", "2c", 0, 0.5, 0.5], "charge": 0}, "method": {"name": "r²SCAN supercell, relaxed in a fixed cell", "program": "dft", "known_error": "In 25 pure metals the vacancy's energy was 0.3 eV from the measured one on average and up to 1.1 eV off; no alloy or metallic compound was checked, and of magnetic compounds only two oxides, whose O vacancies were 0.3 and 0.9 eV too high."}, "notes": ["It is in an antiferromagnetic supercell of 56 atoms that repeats every 11.7 Å.", "In the compound the chemical potential of In is at most its element's, and wherever it is lower, the vacancy costs less by as much.", "An element's sites are numbered in the order in which the structure lists them.", "The remaining notes are on the crystal's structure and ground state.", "r²SCAN can give a metal moments that are too large, or that the real one lacks, and can choose the wrong order."], "structure": {"cell": {"a": 10.026, "c": 3.004}, "sites": [["Ti", "4g", 0.1798, 0.6798, 0], ["In", "2c", 0, 0.5, 0.5], ["In", "8j", 0.064, 0.207, 0.5]], "relaxed_in": "r²SCAN", "starting_structure": "a measured one from the Crystallography Open Database"}, "values": {"formation_energy_with_its_atom_put_in_its_element_eV": 1.25, "the_same_with_no_atom_moved_eV": 1.68, "element_as": "tetragonal In (space group I4/mmm)", "change_of_net_moment_muB": 0.5}, "ground_state": {"method": "r²SCAN", "program": "dft", "energy_above_hull_meV_per_atom": 0, "magnetic_order": "antiferromagnetic"}, "notes_on_the_results": {"notes": ["Of the sites that DFT relaxed, the cheapest is In1.", "Relaxing moves the nearest atoms: 4 Ti by 0.04 Å outwards on average; 6 In by 0.10 to 0.26 Å inwards.", "A learned potential (PET-OMat) gave DFT its first guesses, and found no other low minimum by pushing the atoms around this vacancy. Also relaxed: In2, 0.34 eV higher (its largest move is In's 0.29 Å)."]}, "run_times": {"this_property": ["The learned potential PET-OMat, relaxations of a supercell with a vacancy (55 atoms, 2 defect positions): 27 s on 16 vCPUs (Intel Xeon).", "r²SCAN relaxation in a fixed cell, 3 runs (3×3×3 k-mesh, spin-polarised): from 5.6 min (56 atoms, 3 steps) to 13 min (55 atoms, 4 steps) on 16 vCPUs (AMD EPYC), summing to 28 min.", "r²SCAN single point, 4 runs (spin-polarised): from 63 s (14 atoms, 500 k-points) to 12 min (55 atoms, 5×5×5 k-mesh) on 16 vCPUs (AMD EPYC), summing to 24 min.", "r²SCAN single point (14 atoms, 108 k-points, spin-polarised): 50 s on 4 vCPUs (AMD EPYC).", "Together these used 14 vCPU-hours.", "Its runs, timed or not, include those on the perfect crystal, but not any shared ones behind its element's energy."]}}